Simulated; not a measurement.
{"material": "amorphous SiO₂", "defect": "Rh in place of Si", "method": "These results are calculated by density functional theory, in the hybrid HSE06 unless a key names another functional. The film is modelled by 6 periodic cells, with no surface, which were chosen from 12 for a low energy, a wide gap and few dangling bonds. First the learned potential PET-MAD-S 1.6 quenched them from the melt at about 80 K/ps, with springs to keep hot anions from pairing. r²SCAN then aged each by keeping whichever of over 100 local disturbances lowered it, and r²SCAN+rVV10 relaxed it to zero stress. Plain r²SCAN then relaxed its atoms once more. Each site is a random Si atom of a cell. The film only relaxes about the defect, and isn't melted or annealed with it, so an impurity that was there during growth may be bonded otherwise. Our plane-wave PAW DFT code relaxed each charge at fixed volume and spin, first in r²SCAN (500 eV) from distorted starts and from the neighbouring charges' structures, and then in HSE06 (450 eV) from the best of those, at the k-point (¼, ¼, ¼), with Γ too for the band edges. Spin–orbit coupling and zero-point motion are left out. Charged cells have Kumagai and Oba's correction, and vertical levels that of Gake et al., both in our own code, with the film's dielectric constants from perturbation theory in r²SCAN, at Γ in one to three of its cells.", "known_error": "In our tests, mostly on vacancies, H and main-group guests in oxides and nitrides, a site's thermodynamic level in HSE06 moved by 0.05 eV in VASP at the same structures (root mean square), by 0.2 in a cell four times as large, and by 0.2 with 60% more starts, which moved a mean of six sites by 0.1. Most hardly moved, and a few by 1 eV or more. Those starts moved HSE06's vertical levels by 0.4 eV, and formation energies in both HSE06 and r²SCAN by 0.2, apart from two sites in Si₃N₄. Where we compared them, HSE06's gaps of such cells lay from about 1.5 eV under measured ones (SiO₂ and AlN) to about 1 over (Nb₂O₅), so whether a level near an edge is in a real film's gap isn't settled.", "check_against_measurements": "In HSE06, eleven vertical levels in amorphous oxides were 0.9 eV from measured absorption, photoemission and detrapping energies (root mean square), which misses our bar of 0.6, though an absorption also has the attraction that these leave out. The error in a change was 1.2 eV, against 2.1 for predicting none. HSE06's thermodynamic levels in two silicate glasses failed against redox potentials in melts: under 80% of pairs were in order, and changes were worse than predicting none. A melt compensates each charge and these cells don't, and the errors follow the defect's charge, by about 1 eV for each unit.", "warnings": ["Some of these results are doubtful; see the notes after them."], "definitions": "A level is the Fermi level at which two relaxed charges are equal in energy, whatever barrier lies between them. A vertical level keeps the atoms of its first charge, and has no attraction between electron and hole. Each method's edges are its own highest filled and lowest empty levels of the same cell with nothing added. They can be tail states, and they and the film's own traps can lie on the miscoordinated atoms that a fast quench leaves. U is the level at which a charge gains an electron less that at which it loses one. It is given only at sites where every carrier is on or beside the defect, and the spin on the Rh changes in both steps with no bond between anions made or broken, so its mean needn't be the difference of the mean levels. A carrier counts as spread if under about half of it lies in a sphere of 15 atoms' volume. So small a cell can't hold a shallow, hydrogen-like state. A state with no unpaired electron is spin-restricted. Each method has its own state of each charge, which is the lowest that it found, except that one with a spread carrier has to be 0.7 eV lower to count, and one with a carrier trapped elsewhere 0.5 eV. Charges that weren't tried can be lower, as the film itself can trap further carriers. A bond is any contact within 0.45 Å of the covalent radii's sum that no third atom bridges at over 80°. Formation energies have the Fermi level at the method's own valence edge, and exchange atoms with fcc Rh and Si. They leave out what the glass itself gained, where undoing the defect shows a gain. If the Rh held all the change, its formal valence would be the charge plus 4. An atom's spin or share is that in its Voronoi cell.", "charges_tried": ["+1", "0", "−1", "−2"], "charges_left_out_as_too_large_for_the_cell": ["−3"], "site": "6 of 6", "place_angstrom": [-0.25, 3.35, 8.85], "bonds_of_the_Si_that_was_there_in_r2scan": "O at 1.61, O at 1.61, O at 1.61, O at 1.63 Å", "the_host_cells_atoms_by_number_of_bonds_in_r2scan": {"O": {"2": 72}, "Si": {"4": 36}}, "structure_before_relaxing_made_from_the_r2scan_host": {"lattice_angstrom": [[11.895, -0.315, -0.535], [-0.315, 11.763, -0.245], [-0.535, -0.245, 11.568]], "positions_angstrom": {"O1": [7.01, 2.31, 7.44], "O2": [3.79, 7.68, 5.48], "O3": [6.27, 6.72, 5.61], "O4": [5.13, 6.77, 0.76], "O5": [3.93, 9.84, 2.13], "O6": [6.2, 2.15, 0.77], "O7": [4.77, 0.91, 2.58], "O8": [8.99, 0.63, 6.83], "O9": [10.83, 5.07, 5.82], "O10": [11.4, 1.51, 8.77], "O11": [4.18, 3.23, 3.4], "O12": [0.66, 2.2, 5.0], "O13": [10.05, 10.08, 6.47], "O14": [0.04, 6.63, 8.41], "O15": [2.13, 10.5, 0.28], "O16": [8.41, 5.44, 6.81], "O17": [2.08, 1.24, 6.97], "O18": [3.14, 10.77, 6.29], "O19": [2.69, 3.73, 0.5], "O20": [10.22, 3.77, 8.01], "O21": [8.09, 3.7, -0.16], "O22": [11.34, 9.87, 0.41], "O23": [8.19, 1.07, -0.55], "O24": [7.39, 6.51, 1.95], "O25": [7.14, 1.1, 5.07], "O26": [2.71, 5.65, 10.67], "O27": [1.07, 5.8, 0.58], "O28": [11.13, 7.71, 5.82], "O29": [10.66, 0.18, 4.89], "O30": [2.34, 1.82, 2.39], "O31": [4.39, 5.68, 4.0], "O32": [10.57, 6.44, 10.13], "O33": [2.72, 7.92, 7.86], "O34": [10.15, 0.17, 10.63], "O35": [3.76, 1.35, 0.21], "O36": [8.92, 3.07, 5.81], "O37": [5.31, 3.92, 5.64], "O38": [3.78, 5.61, 7.1], "O39": [8.96, 4.37, 2.26], "O40": [5.44, 11.28, 0.52], "O41": [9.53, -0.34, 1.28], "O42": [0.64, 4.11, 9.96], "O43": [2.88, 8.02, 0.55], "O44": [6.59, 4.36, 3.34], "O45": [10.07, 8.13, 8.19], "O46": [5.7, 10.63, 5.77], "O47": [10.46, 4.79, 0.2], "O48": [4.04, 7.93, 10.1], "O49": [5.84, 2.22, 9.77], "O50": [2.49, 10.02, 9.41], "O51": [0.55, 3.34, 7.46], "O52": [8.44, 6.0, 4.28], "O53": [2.68, 3.6, 5.96], "O54": [6.37, 9.0, 1.28], "O55": [4.45, 3.1, 7.88], "O56": [3.46, 1.0, 4.77], "O57": [0.42, 8.62, 10.13], "O58": [10.0, 2.28, 0.91], "O59": [5.52, 7.82, 3.32], "O60": [1.1, 1.72, 0.12], "O61": [11.25, 7.17, 1.14], "O62": [8.12, 10.59, 4.76], "O63": [6.15, 10.86, 3.13], "O64": [8.51, 7.96, 6.07], "O65": [1.36, 9.08, 2.39], "O66": [5.13, 0.51, 7.88], "O67": [4.7, 9.65, 8.07], "O68": [0.16, 11.23, 9.79], "O69": [-0.16, 0.5, 3.05], "O70": [0.94, 11.39, 4.85], "O71": [10.65, 9.41, 2.6], "O72": [1.41, 6.48, 6.14], "Si73": [6.69, 2.12, 11.11], "Si74": [2.58, 0.16, 5.86], "Si75": [11.22, 7.31, 8.96], "Si76": [-0.22, 8.99, 2.05], "Si77": [2.59, 9.38, 1.37], "Si78": [11.45, 6.03, 0.0], "Si79": [4.05, 4.07, 6.67], "Si80": [5.48, 10.26, 1.8], "Si81": [9.93, 8.48, 6.62], "Si82": [5.12, 0.99, 1.01], "Si83": [1.14, 10.05, 10.3], "Si84": [6.65, 11.24, 4.6], "Si85": [9.39, 3.79, 0.82], "Si86": [8.01, 1.81, 6.27], "Si87": [10.57, 10.74, 1.59], "Si88": [7.88, 6.53, 5.71], "Si89": [9.61, 0.86, 0.18], "Si90": [4.62, 10.83, 6.95], "Si91": [1.51, 4.69, 11.2], "Si92": [9.32, 11.23, 5.64], "Si93": [5.01, 7.03, 4.63], "Si94": [6.11, 7.49, 1.82], "Si95": [2.91, 6.91, 6.63], "Si96": [7.85, 5.31, 2.94], "Si97": [2.47, 2.16, 0.8], "Si98": [0.13, 0.71, 4.62], "Si99": [1.46, 2.62, 6.36], "Si100": [9.59, 4.33, 6.61], "Si101": [5.17, 4.27, 4.07], "Si102": [5.61, 2.02, 8.21], "Si103": [-0.3, 0.79, 10.53], "Si104": [3.52, 8.88, 8.88], "Si105": [3.64, 1.73, 3.36], "Si106": [3.45, 6.96, 11.27], "Si107": [-0.07, 6.61, 6.78], "Rh108": [-0.25, 3.35, 8.85]}}, "gap_in_hse06_ev": 7.48, "gap_in_r2scan_ev": 6.37, "levels": [{"charges": "+1/0", "above_valence_edge_in_hse06_ev": 1.57, "below_conduction_edge_in_hse06_ev": 5.91, "above_valence_edge_in_r2scan_ev": 1.02}, {"charges": "0/−1", "above_valence_edge_in_hse06_ev": 3.47, "below_conduction_edge_in_hse06_ev": 4.01, "above_valence_edge_in_r2scan_ev": 2.8}, {"charges": "−1/−2", "above_valence_edge_in_hse06_ev": 6.01, "below_conduction_edge_in_hse06_ev": 1.47, "above_valence_edge_in_r2scan_ev": 5.28}], "vertical_levels": [{"from_charge": "+1", "to_charge": "0", "above_valence_edge_in_hse06_ev": 2.95, "below_conduction_edge_in_hse06_ev": 4.53}, {"from_charge": "0", "to_charge": "+1", "above_valence_edge_in_hse06_ev": 0.33, "below_conduction_edge_in_hse06_ev": 7.15}, {"from_charge": "0", "to_charge": "−1", "above_valence_edge_in_hse06_ev": 4.91, "below_conduction_edge_in_hse06_ev": 2.57}, {"from_charge": "−1", "to_charge": "0", "above_valence_edge_in_hse06_ev": 2.37, "below_conduction_edge_in_hse06_ev": 5.11}, {"from_charge": "−1", "to_charge": "−2", "above_valence_edge_in_hse06_ev": 7.13, "below_conduction_edge_in_hse06_ev": 0.35}, {"from_charge": "−2", "to_charge": "−1", "above_valence_edge_in_hse06_ev": 4.48, "below_conduction_edge_in_hse06_ev": 3.01}], "u_by_charge_in_hse06_ev": {"0": 1.9, "−1": 2.54}, "states_in_hse06": [{"charge": "+1", "unpaired_electrons": 0, "carriers": "on or beside the defect", "lowest_of_the_charges_tried_at_fermi_levels": "below 1.57 eV", "formation_energy_in_r2scan_ev": 8.76, "correction_included_in_hse06_ev": 0.51, "bonds_of_the_added_Rh": "O at 1.79, O at 1.80, O at 1.80, O at 1.86 Å", "other_minima": [{"uncorrected_energy_over_this_in_hse06_ev": 0.37, "unpaired_electrons": 2}, {"uncorrected_energy_over_this_in_hse06_ev": 0.8, "unpaired_electrons": 4}], "unpaired_electrons_tried_in_either_method": [0, 2, 4], "starts": {"HSE06": 9, "r²SCAN": 19}, "largest_force_ev_per_angstrom": 0.015, "relaxed_positions_of_atoms_that_moved_over_0.15_angstrom": {"O10": [11.53, 1.19, 8.55], "O12": [0.69, 2.15, 4.86], "O19": [2.81, 3.73, 0.37], "O20": [10.08, 3.85, 8.09], "O26": [2.92, 5.68, 10.63], "O27": [1.03, 5.65, 0.16], "O32": [10.43, 6.39, 10.11], "O42": [1.25, 4.06, 9.51], "O51": [0.11, 3.17, 7.14], "O53": [2.54, 3.63, 6.07], "O60": [1.13, 1.87, -0.08], "O61": [11.42, 7.03, 1.09], "O68": [0.12, 11.09, 9.91], "O71": [10.65, 9.26, 2.54], "Si87": [10.57, 10.59, 1.54], "Si91": [1.74, 4.68, 11.03]}}, {"charge": "0", "unpaired_electrons": 1, "carriers": "on or beside the defect", "lowest_of_the_charges_tried_at_fermi_levels": "above 1.57 eV and below 3.47 eV", "formation_energy_in_r2scan_ev": 9.78, "bonds_of_the_added_Rh": "O at 1.85, O at 1.88, O at 1.88, O at 1.89 Å", "atoms_with_most_spin": [{"atom": "Rh108", "spin": 0.6}, {"atom": "O42", "spin": 0.15, "from_the_added_atom_angstrom": 1.9, "bonds": "Si at 1.62, Rh at 1.89 Å"}, {"atom": "O20", "spin": 0.13, "from_the_added_atom_angstrom": 1.9, "bonds": "Si at 1.63, Rh at 1.88 Å"}], "other_minima": [{"uncorrected_energy_over_this_in_hse06_ev": 0.17, "unpaired_electrons": 3}, {"uncorrected_energy_over_this_in_hse06_ev": 0.96, "unpaired_electrons": 5}], "unpaired_electrons_tried_in_either_method": [1, 3, 5], "starts": {"HSE06": 3, "r²SCAN": 17}, "largest_force_ev_per_angstrom": 0.011, "relaxed_positions_of_atoms_that_moved_over_0.15_angstrom": {"O9": [10.67, 5.15, 5.81], "O10": [11.45, 1.33, 8.64], "O14": [-0.1, 6.52, 8.46], "O16": [8.23, 5.45, 6.79], "O19": [2.85, 3.73, 0.58], "O20": [9.86, 3.78, 7.98], "O22": [11.36, 9.71, 0.38], "O26": [2.95, 5.62, 10.67], "O27": [1.08, 5.61, 0.16], "O36": [8.8, 3.13, 5.66], "O42": [1.4, 3.82, 9.67], "O47": [10.59, 4.65, 0.29], "O51": [0.2, 3.33, 7.17], "O58": [9.95, 2.2, 1.07], "O60": [1.2, 1.82, 0.01], "O61": [11.49, 6.99, 1.13], "O69": [-0.16, 0.33, 3.02], "O71": [10.67, 9.24, 2.55], "Si76": [-0.15, 8.85, 2.03], "Si78": [11.52, 5.89, -0.07], "Si87": [10.58, 10.57, 1.55], "Si91": [1.79, 4.56, 11.06], "Si100": [9.42, 4.37, 6.53], "Rh108": [-0.32, 3.48, 8.97]}}, {"charge": "−1", "unpaired_electrons": 2, "carriers": "on or beside the defect", "lowest_of_the_charges_tried_at_fermi_levels": "above 3.47 eV and below 6.01 eV", "formation_energy_in_r2scan_ev": 12.59, "correction_included_in_hse06_ev": 0.26, "bonds_of_the_added_Rh": "O at 1.92, O at 1.93, O at 1.93, O at 1.96 Å", "atoms_with_most_spin": [{"atom": "Rh108", "spin": 1.48}, {"atom": "O10", "spin": 0.13, "from_the_added_atom_angstrom": 1.9, "bonds": "Si at 1.58, Rh at 1.92 Å"}, {"atom": "O42", "spin": 0.13, "from_the_added_atom_angstrom": 1.9, "bonds": "Si at 1.59, Rh at 1.93 Å"}, {"atom": "O51", "spin": 0.11, "from_the_added_atom_angstrom": 2.0, "bonds": "Si at 1.57, Rh at 1.96 Å"}], "other_minima": [{"uncorrected_energy_over_this_in_hse06_ev": 0.16, "unpaired_electrons": 0}, {"uncorrected_energy_over_this_in_hse06_ev": 0.57, "unpaired_electrons": 4}], "unpaired_electrons_tried_in_either_method": [0, 2, 4], "starts": {"HSE06": 5, "r²SCAN": 28}, "largest_force_ev_per_angstrom": 0.024, "relaxed_positions_of_atoms_that_moved_over_0.15_angstrom": {"O2": [3.65, 7.65, 5.37], "O3": [6.17, 6.85, 5.56], "O8": [9.03, 0.77, 6.68], "O9": [10.63, 5.21, 5.75], "O10": [10.86, 1.51, 9.24], "O11": [4.35, 3.17, 3.41], "O12": [0.7, 2.16, 4.86], "O16": [8.2, 5.47, 6.7], "O18": [3.13, 10.88, 6.4], "O19": [2.83, 3.75, 0.66], "O20": [9.83, 3.67, 7.82], "O22": [11.24, 9.64, 0.44], "O23": [8.27, 1.02, -0.39], "O26": [2.89, 5.58, 10.64], "O27": [1.1, 5.63, 0.18], "O34": [10.26, -0.03, 11.15], "O36": [8.75, 3.19, 5.52], "O39": [9.04, 4.49, 2.31], "O41": [9.45, -0.49, 1.56], "O42": [1.35, 3.64, 9.79], "O47": [10.6, 4.61, 0.26], "O49": [6.06, 2.26, 9.74], "O51": [0.52, 3.67, 7.1], "O52": [8.38, 6.22, 4.24], "O53": [2.78, 3.54, 5.82], "O58": [9.92, 2.2, 1.23], "O61": [11.44, 6.95, 1.15], "O68": [0.08, 11.28, 9.91], "O69": [-0.1, 0.28, 3.02], "O71": [10.69, 9.2, 2.65], "Si76": [-0.2, 8.8, 2.08], "Si78": [11.52, 5.87, -0.08], "Si85": [9.45, 3.73, 0.95], "Si86": [7.98, 1.89, 6.13], "Si87": [10.55, 10.54, 1.65], "Si88": [7.77, 6.64, 5.68], "Si89": [9.6, 0.77, 0.49], "Si91": [1.74, 4.5, 11.06], "Si99": [1.43, 2.73, 6.23], "Si100": [9.41, 4.37, 6.46], "Si103": [-0.39, 0.8, 10.79]}}, {"charge": "−2", "unpaired_electrons": 3, "carriers": "on or beside the defect", "lowest_of_the_charges_tried_at_fermi_levels": "above 6.01 eV", "formation_energy_in_r2scan_ev": 17.86, "correction_included_in_hse06_ev": 1.33, "bonds_of_the_added_Rh": "O at 2.04, O at 2.05, O at 2.06, O at 2.14 Å", "atoms_with_most_spin": [{"atom": "Rh108", "spin": 2.4}, {"atom": "O10", "spin": 0.15, "from_the_added_atom_angstrom": 2.1, "bonds": "Si at 1.55, Rh at 2.06 Å"}, {"atom": "O20", "spin": 0.14, "from_the_added_atom_angstrom": 2.1, "bonds": "Si at 1.56, Rh at 2.05 Å"}, {"atom": "O42", "spin": 0.13, "from_the_added_atom_angstrom": 2.0, "bonds": "Si at 1.55, Rh at 2.04 Å"}], "other_minima": [{"uncorrected_energy_over_this_in_hse06_ev": 0.02, "unpaired_electrons": 1}], "unpaired_electrons_tried_in_either_method": [1, 3], "starts": {"HSE06": 2, "r²SCAN": 22}, "largest_force_ev_per_angstrom": 0.019, "relaxed_positions_of_atoms_that_moved_over_0.15_angstrom": {"O2": [3.57, 7.64, 5.37], "O3": [6.12, 6.95, 5.57], "O4": [5.33, 6.83, 0.67], "O6": [6.39, 2.15, 0.75], "O7": [4.91, 1.0, 2.56], "O8": [9.02, 0.75, 6.74], "O9": [10.49, 5.25, 5.94], "O10": [11.16, 1.01, 8.62], "O12": [0.77, 2.06, 4.73], "O13": [9.95, 10.12, 6.63], "O16": [8.0, 5.5, 6.78], "O17": [1.99, 1.26, 6.85], "O19": [2.86, 3.71, 0.54], "O20": [9.56, 3.98, 8.18], "O21": [8.27, 3.71, -0.12], "O22": [11.31, 9.64, 0.39], "O23": [8.37, 1.09, -0.56], "O26": [2.97, 5.63, 10.71], "O27": [1.19, 5.69, 0.32], "O28": [11.09, 7.78, 5.99], "O29": [10.77, 0.05, 4.9], "O30": [2.44, 1.7, 2.22], "O32": [10.46, 6.33, 10.25], "O34": [10.38, 0.16, 11.03], "O35": [3.97, 1.34, 0.13], "O36": [8.75, 3.22, 5.72], "O40": [5.6, 11.31, 0.58], "O41": [9.48, -0.5, 1.33], "O42": [1.3, 3.96, 9.69], "O43": [3.03, 7.98, 0.64], "O45": [10.01, 8.11, 8.34], "O46": [5.76, 10.74, 5.89], "O47": [10.69, 4.59, 0.41], "O49": [6.0, 2.32, 9.77], "O50": [2.38, 9.91, 9.39], "O51": [0.21, 3.39, 6.97], "O52": [8.32, 6.15, 4.31], "O57": [0.41, 8.41, 10.28], "O58": [9.89, 2.18, 1.22], "O59": [5.39, 7.82, 3.25], "O60": [1.36, 1.66, -0.19], "O61": [11.47, 6.96, 1.2], "O64": [8.44, 8.02, 6.19], "O66": [5.1, 0.55, 8.03], "O68": [0.0, 10.95, 9.91], "O69": [-0.17, 0.28, 2.99], "O70": [1.02, 11.27, 4.76], "O71": [10.66, 9.22, 2.58], "O72": [1.24, 6.47, 6.2], "Si73": [6.86, 2.15, 11.09], "Si75": [11.14, 7.2, 9.08], "Si76": [-0.16, 8.82, 2.06], "Si78": [11.58, 5.86, 0.0], "Si81": [9.87, 8.52, 6.77], "Si82": [5.28, 1.02, 1.0], "Si83": [1.08, 9.88, 10.36], "Si85": [9.47, 3.74, 0.98], "Si87": [10.54, 10.53, 1.55], "Si88": [7.71, 6.66, 5.73], "Si89": [9.67, 0.81, 0.35], "Si91": [1.77, 4.58, 11.03], "Si93": [4.85, 7.07, 4.57], "Si95": [2.77, 6.86, 6.59], "Si97": [2.62, 2.12, 0.65], "Si98": [0.18, 0.57, 4.53], "Si99": [1.31, 2.64, 6.2], "Si100": [9.27, 4.45, 6.71], "Si107": [-0.24, 6.6, 6.89], "Rh108": [-0.52, 3.37, 8.98]}}], "notes_on_the_results": {"warnings": ["HSE06 often shares a hole between two O in silica, as at five of our six sites of Al there, where spin resonance finds it on one."]}}